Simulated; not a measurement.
{"formula": "Sc6SnP2S3", "space_group": "C2/m", "property": "relaxed structure and formation energy", "method": {"name": "r²SCAN", "program": "dft", "known_error": "On compounds other than oxides and halides in our tests, it missed measured formation enthalpies by 0.06 eV per atom and volumes by 1.6% on average. Its competing phases and elements may have used any of our builds. Put on one zero, their energies agreed within 0.13 meV per atom in nine of ten, but about one magnetic run in fifty ended in another state."}, "notes": ["A learned potential took the relaxation's first steps, and DFT finished it. No distortion of lower symmetry was looked for, except any that an order of spins or orbitals brings, so the crystal may be unstable against one.", "The values with spin–orbit coupling rest on a further run, with no atom moved. All the others leave it out.", "The hull is built from a list of measured and predicted phases of these elements, in the same method. Most of those were relaxed by a learned potential and then loosely by DFT, which in a few left the potential's cell as it was.", "In our tests the cohesive energies of 22 transition metals missed by 0.4 eV per atom on average, and a compound carries its elements' errors in proportion.", "The states at the Fermi level are averaged over about 0.1 eV.", "A label such as Sc1 counts that element's sites, in the structure's order.", "Our list of phases has no other structure of this formula, so none was compared."], "structure": {"cell": {"a": 16.593, "b": 3.753, "c": 7.676, "beta": 103.38}, "sites": [["Sc", "4i", 0.1716, 0, 0.5777], ["Sc", "4i", 0.1738, 0, 0.0974], ["Sc", "4i", 0.4976, 0, 0.729], ["Sn", "2a", 0, 0, 0], ["P", "4i", 0.3327, 0, 0.6646], ["S", "2c", 0, 0, 0.5], ["S", "4i", 0.3338, 0, 0.1688]], "relaxed_in": "r²SCAN", "before_relaxation": {"source": "a calculated one from the Alexandria database", "space_group": "C2/m", "cell": {"a": 16.604, "b": 3.737, "c": 7.717, "beta": 103.42}, "sites": [["Sc", "4i", 0.1716, 0, 0.5775], ["Sc", "4i", 0.1753, 0, 0.0987], ["Sc", "4i", 0.4974, 0, 0.7252], ["Sn", "2a", 0, 0, 0], ["P", "4i", 0.3329, 0, 0.665], ["S", "2c", 0, 0, 0.5], ["S", "4i", 0.3347, 0, 0.1687]]}}, "values": {"formation_energy_eV_per_atom": -1.719, "energy_above_hull_meV_per_atom": 69, "cohesive_energy_eV_per_atom": 5.31, "band_gap_eV": 0.0, "states_at_fermi_level_per_eV_per_atom": 0.34, "unenhanced_sommerfeld_coefficient_mJ_per_K2_per_mol_of_atoms": 0.8, "density_g_per_cm3": 3.9, "volume_Å3_per_atom": 19.38, "magnetic_order": "none", "formation_energy_with_spin_orbit_eV_per_atom": -1.72, "band_gap_with_spin_orbit_eV": 0.0, "states_at_fermi_level_with_spin_orbit_per_eV_per_atom": 0.34, "dimensions_of_bonding": 3, "is_polar": false, "nearest_neighbours_Å": {"Sc–S": 2.58, "Sc–P": 2.6, "Sc–Sn": 2.8}, "neighbours": {"Sc1": "3 P (1 at 2.60 and 2 at 2.63 Å), 3 S (2 at 2.72 and 1 at 2.77 Å) and 11 Sc at 3.63 to 3.84 Å [ScP₃S₃ octahedron]", "Sc2": "3 S (1 at 2.58 and 2 at 2.76 Å), 2 P at 2.64 Å, 1 Sn at 2.81 Å and 7 Sc at 3.65 to 3.75 Å", "Sc3": "3 S (2 at 2.58 and 1 at 2.72 Å), 1 P at 2.66 Å, 2 Sn at 2.80 Å and 1 Sc at 3.53 Å [ScS₃P, with angles of 91, 93 and 174°]", "Sn": "6 Sc (4 at 2.80 and 2 at 2.81 Å) [octahedron, angles 84 to 96°]", "P": "6 Sc at 2.60 to 2.66 Å", "S1": "6 Sc (4 at 2.58 and 2 at 2.77 Å)", "S2": "6 Sc (1 at 2.58, 3 at 2.72 and 2 at 2.76 Å)"}, "shortest_distances_of_other_pairs_Å": {"Sn–Sn": 3.75}, "lowest_mixture_of_other_formulas": [{"formula": "Sc2PS", "space_group": "R-3m", "share_of_atoms": 0.667, "formation_energy_eV_per_atom": -1.966, "structure_is_by_analogy": true}, {"formula": "Sc5Sn3S", "space_group": "P6_3/mcm", "share_of_atoms": 0.21, "formation_energy_eV_per_atom": -1.115, "structure_is_by_analogy": true}, {"formula": "Sc5S6", "space_group": "C2/m", "share_of_atoms": 0.11, "formation_energy_eV_per_atom": -2.213, "structure_is_from": "Alexandria"}, {"formula": "Sn", "share_of_atoms": 0.013}], "energy_above_that_mixture_meV_per_atom": 69}, "notes_on_the_results": {"notes": ["Through its 3 P and 3 S, Sc1 shares edges with 12 Sc, and corners with 6 Sc (Sc–P/S–Sc 176 to 180°). Through its 2 P and 3 S, Sc2 shares edges with 8 Sc, and corners with 9 Sc (Sc–P/S–Sc 94 to 176°). Through its 1 P and 3 S, Sc3 shares edges with 5 Sc, and corners with 10 Sc (Sc–S/P–Sc 93 to 180°). That count leaves out Sn.", "The formation energy is relative to hcp Sc (ferromagnetic in r²SCAN, unlike the real metal; the moments lower that metal by about 40 meV per Sc atom), grey Sn, black P (measured enthalpies usually start from red P or else from white P, which lies higher) and orthorhombic S₈.", "No lower state came from starting with parallel spins."]}, "run_times": {"relaxation_and_ground_state": ["The learned potential PET-MAD, first guess at the structure, which DFT may not use (12 atoms): 16 s on 4 vCPUs (Intel Xeon).", "r²SCAN single point, 2 runs (12 atoms): 13 s (160 k-points, light settings) and 16 s (36 k-points, spin-polarised) on 4 vCPUs.", "r²SCAN single point, 3 runs (12 atoms): from 11 s to 13 s (both of those: 160 k-points, spin-polarised, light settings) on 16 vCPUs (AMD EPYC), summing to 37 s.", "r²SCAN relaxation, 2 runs (12 atoms, 4 steps): 13 s (200 k-points) and 20 s (450 k-points) on 16 vCPUs (AMD EPYC).", "r²SCAN single point with band energies (12 atoms, 192 k-points, bands at 282 k-points): 13 s on 16 vCPUs (AMD EPYC).", "r²SCAN single point with density of states (12 atoms, 96 k-points, 768-point k-mesh for the density of states): 20 s on 16 vCPUs (AMD EPYC).", "r²SCAN+SOC single point with density of states (12 atoms, 96 k-points, 768-point k-mesh for the density of states): 38 s on 16 vCPUs (AMD EPYC).", "Together these used 41 vCPU-minutes."]}}